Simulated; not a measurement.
{"formula": "GaO", "space_group": "Imm2", "property": "electronic permittivity and Born charges", "method": {"name": "HSE06 perturbation theory, with the ions held, on the structure from r²SCAN", "program": "dft", "known_error": "In our tests of HSE06 on 19 crystals without moments, the electronic permittivity was typically 2% from the measured one, and at worst 35% too low."}, "notes": ["The indices and the reflectance, at normal incidence, hold well below the gap and above the vibrations, and the polarisability is by Clausius and Mossotti's relation. A single permittivity is a mean over directions, and the single index and the reflectance follow from the mean electronic permittivity. The principal indices are listed lowest first, and the birefringence is their spread.", "Tensors have x along a and y in the plane of a and b, and a Born tensor is that of the atom at its site's listed position, with a row for each direction of the field.", "The structure's stability wasn't tested in HSE06.", "The remaining notes are on the crystal's structure and ground state.", "The crystal lies 37 meV per atom above another structure of this formula, one from our own calculations in space group Pbca.", "The gap in r²SCAN is typically 20 to 30% too narrow, by our tests."], "caution": "Some of these results are doubtful; see the notes after them.", "values": {"electronic_permittivity": 3.87, "refractive_index": 1.97, "principal_refractive_indices": [1.843, 1.994, 2.06], "birefringence": 0.217, "reflectance_below_the_gap": 0.106, "electronic_polarisability_Å3_per_formula_unit": 3.57, "electronic_permittivity_tensor": [[3.98, 0, 0], [0, 4.24, 0], [0, 0, 3.4]], "born_charges_e": [{"site": "Ga", "mean": 2.27, "tensor": [[2.41, 0, 0], [0, 2.19, 0.41], [0, 0.13, 2.21]]}, {"site": "O", "mean": -2.27, "tensor": [[-2.41, 0, 0], [0, -2.19, -1.0], [0, -0.97, -2.21]]}]}, "structure": {"cell": {"a": 3.082, "b": 8.15, "c": 4.87}, "sites": [["Ga", "4d", 0, 0.1488, 0], ["O", "4d", 0, 0.2507, 0.3504]], "relaxed_in": "r²SCAN", "starting_structure": "a calculated one from the Alexandria database"}, "ground_state": {"method": "r²SCAN", "program": "dft", "energy_above_hull_meV_per_atom": 37, "magnetic_order": "none"}, "notes_on_the_results": {"notes": ["Those differ slightly, which adds to the error of any difference between the runs, and can by itself fail a check.", "The field's first k-mesh was too coarse, so HSE06's response is from a finer one."]}, "run_times": {"this_property": ["HSE06 single point (4 atoms, 72 k-points): 7 s on 16 vCPUs (AMD EPYC).", "HSE06 DFPT permittivity and Born charges with their ground state (4 atoms, 72 k-points): 11 min on 16 vCPUs (AMD EPYC).", "HSE06 DFPT permittivity and Born charges with their ground state (4 atoms, 324 k-points, further k-points of its own for the field's response): 46 s on 16 vCPUs (AMD EPYC).", "Together these used 3.2 vCPU-hours."]}}